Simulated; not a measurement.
{"material": "P-3m1 Ni₂In₃(0001) on Fm-3m Co₂MnSi(111)", "family": "joints between two conductors", "design": {"substrate": "Co2MnSi", "film": "Ni2In3", "fit": 1}, "method": "One abrupt interface between two stoichiometric slabs in vacuum, at 0 K, with the film strained to the substrate. Indices are on the axes of each space group's standard setting. Each crystal was relaxed beforehand in r²SCAN+rVV10 in VASP. The learned potential PET-MAD ranked its faces and endings, and with D3 chose the arrangement, and but for magnetic metals and some other magnets set the film's thinning and inner displacements and each slab's far face, which DFT holds as they are. r²SCAN+rVV10 in our DFT code (PAW, 480 eV, dipole correction) relaxed up to 6 Å on each side of the interface, and the same atoms of each slab alone, for up to three pairs of endings. The values are those of the pair with the highest work of separation less the cost of its two cuts, which is the potential's less what the bare slabs gain in DFT.", "check_against_measurements": {"summary": "The works were compared with published values for 30 pairs. The 6 pairs of solid elements, whose values rest on estimated surface energies, were 0.27 J/m² off (root mean square), but the 24 of a metal on a carbide, nitride or boride, mostly measured as liquid drops and then raised by 28% (the median by which the solid metals' calculated surface energies exceed their liquids' measured surface tensions), were 1.3 J/m² too high on average, and their differences hardly beat predicting none (1.15 against 1.26 J/m²). The work functions of 41 faces, nearly all of elements, were 0.31 eV off, and 0.11 eV too low on average. Works between other compounds, and the distance, are unchecked. About a fifth of the library was added after this comparison: most of its magnets, ordered alloys and semimetals, every crystal of over 24 atoms, and those with Pr, Nd or a noble gas.", "properties": {"work of separation": {"bar": "missed, with an error in a change of 1.18 J/m², against a bar of 0.45 and 1.44 for predicting no change", "least_change_taken_as_resolved": "1.45 J/m²"}, "contact potential": {"bar": "missed, with an error in a change of 0.41 eV, against a bar of 0.30 and 0.82 for predicting no change", "least_change_taken_as_resolved": "0.45 eV"}}}, "warnings": ["Nothing tests how far the two crystals would react in time, or whether this interface could be grown. Other faces, endings or oxygen contents can give very different values."], "caution": "Some of these results are doubtful; see the notes after them.", "substrate": {"formula": "Co2MnSi", "space_group": "Fm-3m", "lattice_lengths_A": [5.573, 5.573, 5.573], "face": "(111)", "cells_in_the_ending": 1, "outer_planes_before_relaxing": "Co, Mn at 0.8 Å, Co at 1.6 Å, Si at 2.4 Å", "on_the_relaxed_bare_face": "each element's outermost atom lies at a depth of 0.0 Å for Co, 0.8 Å for Mn and 2.3 Å for Si", "bare_work_function_eV": 3.93}, "film": {"formula": "Ni2In3", "space_group": "P-3m1", "lattice_lengths_A": [4.377, 4.377, 5.264], "face": "(0001)", "cells_in_the_ending": 1, "outer_planes_before_relaxing": "In, Ni at 1.1 Å, In at 1.9 Å, Ni at 2.6 Å", "on_the_relaxed_bare_face": "each element's outermost atom lies at a depth of 0.0 Å for In and 1.0 Å for Ni", "note": "The lattice lengths are the unstrained crystal's, and the bare levels the strained film's.", "bare_work_function_eV": 4.36}, "fit": "3 cells of Ni₂In₃(0001) on 4 of Co₂MnSi(111), with [01-10] along [10-1], in 53.8 Å² and 109 atoms; the film is strained by +4.0% and +4.0% in the plane and −1.5% along its normal", "values": {"work_of_separation_J_per_m2": 3.26, "shortest_distance_across_A": 2.38, "contact_potential_eV": 0.43}, "standard_errors": {}, "definitions": {"work_of_separation_J_per_m2": "The energy to part the interface into two relaxed slabs, with the film still strained.", "shortest_distance_across_A": "The shortest distance between an atom of the substrate and one of the film.", "contact_potential_eV": "The film's work function less the substrate's, on the bare faces that join."}, "search": ["the learned potential PET-MAD, with D3's dispersion, relaxed 30 placings of 3 pairs of endings, and has a work of separation of 3.49 J/m² for this one", "Co₂MnSi ends, before relaxing and in one cell of its face, in Co, Mn at 0.8 Å, Co at 1.6 Å, Si at 2.4 Å", "Ni₂In₃ ends, before relaxing and in one cell of its face, in In, Ni at 1.1 Å, In at 1.9 Å, Ni at 2.6 Å", "the potential has no spin, and was given Ni in place of Co", "in the search, ferromagnetic Co₂MnSi kept its bulk's structure throughout"], "other_endings": ["in the same DFT with Co₂MnSi ending in Mn, Co at 0.8 Å, Si at 1.6 Å, Co at 2.4 Å, which ranks 0.77 J/m² behind: contact potential +0.22 eV and work of separation 2.40 J/m², with a bare work function of 4.14 eV for Co₂MnSi and Ni–Mn nearest across (its joined cell's furthest atom, of In, moved 1.04 Å; less sure, for an unsettled relaxation)", "in the same DFT with Co₂MnSi ending in Si, Co at 0.8 Å, Mn at 1.6 Å, Co at 2.4 Å, which ranks 0.89 J/m² behind: contact potential −0.85 eV and work of separation 2.09 J/m², with a bare work function of 5.21 eV for Co₂MnSi and Ni–Si nearest across (its joined cell's furthest atom, of Ni, moved 0.86 Å)"], "bonding": "shortest distance across 2.38 Å (Ni–Co, the film's atom first); contacts within 1.17 times their covalent radii and 0.7 Å of both atoms' shortest: Ni–Co 13.0 per nm² at 2.38–2.86 Å, In–Co 20.4 per nm² at 2.49–2.81 Å, Ni–Mn 7.4 per nm² at 2.56–2.91 Å, In–Mn 14.9 per nm² at 2.77–3.12 Å", "structure": {"cell_A": [[7.881, 0.0, 0.0], [-3.941, 6.826, 0.0], [0.0, 0.0, 40.32]], "symbols": "Si Co Mn Co Si Co Mn Co Si Co Mn Co Si Co Mn Co Si Co Mn Co Si Co Mn Co Si Co Mn Co Si Co Mn Co Si Co Mn Co Si Co Mn Co Si Co Mn Co Si Co Mn Co Si Co Mn Co Si Co Mn Co Si Co Mn Co Si Co Mn Co In Ni In Ni In In Ni In Ni In In Ni In Ni In In Ni In Ni In In Ni In Ni In In Ni In Ni In In Ni In Ni In In Ni In Ni In In Ni In Ni In", "substrate_atoms": 64, "positions_from_the_learned_potential_A": [[1.97, 1.14, 6.58], [0.0, 2.28, 7.38], [0.0, 0.0, 8.19], [1.97, 1.14, 8.99], [0.0, 2.28, 9.8], [0.0, 0.0, 10.6], [1.97, 1.14, 11.4], [0.0, 2.28, 12.21], [0.0, 0.0, 13.01], [1.97, 1.14, 13.82], [-0.0, 2.28, 14.62], [0.0, 0.0, 15.43], [1.97, 1.14, 16.23], [-0.0, 2.28, 17.04], [0.0, 0.0, 17.84], [1.97, 1.14, 18.64], [-0.0, 4.55, 6.58], [-1.97, 5.69, 7.38], [-1.97, 3.41, 8.19], [-0.0, 4.55, 8.99], [-1.97, 5.69, 9.8], [-1.97, 3.41, 10.6], [-0.0, 4.55, 11.4], [-1.97, 5.69, 12.21], [-1.97, 3.41, 13.01], [-0.0, 4.55, 13.82], [-1.97, 5.69, 14.62], [-1.97, 3.41, 15.43], [-0.0, 4.55, 16.23], [-1.97, 5.69, 17.04], [-1.97, 3.41, 17.84], [-0.0, 4.55, 18.64], [5.91, 1.14, 6.58], [3.94, 2.28, 7.38], [3.94, 0.0, 8.19], [5.91, 1.14, 8.99], [3.94, 2.28, 9.8], [3.94, 0.0, 10.6], [5.91, 1.14, 11.4], [3.94, 2.28, 12.21], [3.94, 0.0, 13.01], [5.91, 1.14, 13.82], [3.94, 2.28, 14.62], [3.94, 0.0, 15.43], [5.91, 1.14, 16.23], [3.94, 2.28, 17.04], [3.94, 0.0, 17.84], [5.91, 1.14, 18.64], [3.94, 4.55, 6.58], [1.97, 5.69, 7.38], [1.97, 3.41, 8.19], [3.94, 4.55, 8.99], [1.97, 5.69, 9.8], [1.97, 3.41, 10.6], [3.94, 4.55, 11.4], [1.97, 5.69, 12.21], [1.97, 3.41, 13.01], [3.94, 4.55, 13.82], [1.97, 5.69, 14.62], [1.97, 3.41, 15.43], [3.94, 4.55, 16.23], [1.97, 5.69, 17.04], [1.97, 3.41, 17.84], [3.94, 4.55, 18.64], [6.17, 2.32, 33.74], [4.85, 4.59, 32.65], [-0.41, 4.59, 32.01], [6.15, 2.31, 31.16], [4.84, 4.59, 30.11], [6.15, 2.32, 28.61], [4.84, 4.59, 27.48], [-0.42, 4.59, 26.76], [6.15, 2.32, 26.05], [4.84, 4.59, 24.92], [5.96, 2.28, 23.15], [4.89, 4.63, 22.24], [-0.34, 4.6, 21.82], [5.46, 3.13, 20.26], [-2.05, 5.64, 19.72], [2.23, 4.59, 33.74], [4.85, 0.04, 32.65], [7.47, 0.04, 32.01], [2.21, 4.59, 31.16], [4.84, 0.04, 30.11], [2.21, 4.59, 28.61], [4.84, 0.04, 27.48], [7.46, 0.04, 26.76], [2.21, 4.59, 26.05], [4.84, 0.04, 24.92], [2.32, 4.49, 23.42], [1.06, 6.64, 22.5], [3.39, 6.7, 21.5], [1.94, 5.69, 19.43], [4.21, 0.8, 20.38], [2.23, 0.04, 33.74], [0.91, 2.31, 32.65], [3.53, 2.31, 32.01], [2.21, 0.04, 31.16], [0.9, 2.32, 30.11], [2.21, 0.04, 28.61], [0.9, 2.32, 27.48], [3.52, 2.32, 26.76], [2.21, 0.04, 26.05], [0.9, 2.32, 24.92], [2.24, 0.1, 23.39], [0.8, 2.44, 22.44], [2.81, 3.42, 20.66], [1.78, 0.92, 21.05], [-0.01, 2.29, 19.77]], "relaxed_positions_A": [[1.97, 1.14, 6.58], [0.0, 2.28, 7.38], [0.0, 0.0, 8.19], [1.97, 1.14, 8.99], [0.0, 2.28, 9.8], [0.0, 0.0, 10.6], [1.97, 1.14, 11.4], [0.0, 2.28, 12.21], [0.0, 0.0, 13.01], [1.97, 1.14, 13.82], [-0.0, 2.27, 14.62], [0.0, -0.01, 15.43], [1.97, 1.14, 16.24], [-0.0, 2.27, 17.02], [0.01, -0.02, 17.88], [2.08, 1.18, 18.63], [0.0, 4.55, 6.58], [-1.97, 5.69, 7.38], [-1.97, 3.41, 8.19], [0.0, 4.55, 8.99], [-1.97, 5.69, 9.8], [-1.97, 3.41, 10.6], [0.0, 4.55, 11.4], [-1.97, 5.69, 12.21], [-1.97, 3.41, 13.01], [-0.0, 4.55, 13.82], [-1.97, 5.68, 14.62], [-1.97, 3.42, 15.44], [-0.0, 4.54, 16.25], [-1.97, 5.67, 17.01], [-1.99, 3.4, 17.91], [0.06, 4.62, 18.66], [5.91, 1.14, 6.58], [3.94, 2.28, 7.38], [3.94, 0.0, 8.19], [5.91, 1.14, 8.99], [3.94, 2.28, 9.8], [3.94, 0.0, 10.6], [5.91, 1.14, 11.4], [3.94, 2.28, 12.21], [3.94, 0.0, 13.01], [5.91, 1.14, 13.82], [3.94, 2.28, 14.62], [3.94, -0.0, 15.39], [5.91, 1.14, 16.2], [3.94, 2.28, 16.99], [3.95, 0.0, 17.76], [5.91, 1.11, 18.51], [3.94, 4.55, 6.58], [1.97, 5.69, 7.38], [1.97, 3.41, 8.19], [3.94, 4.55, 8.99], [1.97, 5.69, 9.8], [1.97, 3.41, 10.6], [3.94, 4.55, 11.4], [1.97, 5.69, 12.21], [1.97, 3.41, 13.01], [3.94, 4.55, 13.82], [1.97, 5.68, 14.61], [1.97, 3.41, 15.41], [3.94, 4.54, 16.24], [1.98, 5.69, 17.01], [1.95, 3.42, 17.81], [3.84, 4.48, 18.61], [6.13, 2.38, 33.76], [4.81, 4.65, 32.67], [-0.45, 4.65, 32.02], [6.12, 2.38, 31.18], [4.8, 4.65, 30.13], [6.11, 2.38, 28.62], [4.8, 4.66, 27.5], [-0.46, 4.66, 26.78], [6.11, 2.38, 26.06], [4.8, 4.66, 24.94], [5.98, 2.36, 23.22], [4.85, 4.7, 22.28], [-0.34, 4.66, 21.75], [5.57, 3.19, 20.44], [-2.12, 5.65, 19.7], [2.19, 4.66, 33.76], [4.81, 0.1, 32.67], [7.43, 0.1, 32.02], [2.17, 4.65, 31.18], [4.8, 0.1, 30.13], [2.17, 4.66, 28.62], [4.8, 0.11, 27.5], [7.43, 0.1, 26.78], [2.17, 4.66, 26.06], [4.8, 0.11, 24.94], [2.25, 4.55, 23.46], [1.02, 6.68, 22.49], [3.4, 6.82, 21.63], [1.96, 5.74, 19.56], [4.27, 0.89, 20.37], [2.19, 0.11, 33.76], [0.87, 2.38, 32.67], [3.49, 2.38, 32.02], [2.17, 0.1, 31.18], [0.86, 2.38, 30.13], [2.17, 0.11, 28.62], [0.86, 2.38, 27.5], [3.49, 2.38, 26.78], [2.17, 0.11, 26.06], [0.86, 2.38, 24.94], [2.23, 0.13, 23.41], [0.77, 2.46, 22.42], [2.85, 3.44, 20.8], [1.83, 0.95, 21.02], [-0.0, 2.27, 19.74]], "largest_force_eV_per_A": 0.066}, "notes_on_the_results": {"warnings": ["The joined cell has rearranged, moving an atom of Ni in Ni₂In₃ by 1.7 Å, and another search could end elsewhere.", "The crystals have begun to react or mix, and the values include that. These atoms have lost at least half of their shortest bonds to their own crystal, and are bonded to the other: 1 Ni of Ni₂In₃ (from In to Co)."]}, "run_times": ["structure search with the learned potential PET-MAD and D3 (109 atoms): 213 s on 16 vCPUs (AMD EPYC).", "r²SCAN+rVV10 relaxation of a slab in our DFT code, 10 runs (45 to 109 atoms): 58 to 4,231 s each on 16 vCPUs (AMD EPYC, Intel Xeon).", "r²SCAN+rVV10 single point of a slab in our DFT code, 3 runs (109 atoms): 664 to 1,909 s each on 60 vCPUs (AMD EPYC, Intel Xeon).", "r²SCAN+rVV10 single point of a slab in our DFT code, 4 runs (45 to 64 atoms): 49 to 440 s each on 16 vCPUs (AMD EPYC)."]}